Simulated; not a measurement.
{"formula": "La3AlN", "space_group": "Pm-3m", "property": "surface energy and work function", "of": {"face": "(1 0 0)", "terminations": ["LaAl, with La2N at 2.54 Å beneath it as cut", "La2N, with LaAl at 2.54 Å beneath it as cut"]}, "method": {"name": "r²SCAN+rVV10 on a slab", "program": "dft", "known_error": "In our r²SCAN tests, work functions were 0.2 eV too low on average and up to 0.7 (37 faces of 16 crystals), and five elements' mean surface energies within 21% of measurement; compounds' are untested."}, "notes": ["The surface stress is rough: in our test on one face of a metal, it went from 0.8 to 1.9 N/m with the mesh and the thickness.", "The cut breaks 15.5 La–Al (3.59 Å), 15.5 La–La (3.59 Å) and 3.9 La–N (2.54 Å) bonds per nm², for the two new faces together.", "The slab's two sides differ, so its energy and stress are their means, and any pair of numbers is in the order of the terminations.", "The slab is bare and stoichiometric. A learned potential (PET-OMat) chose its cut and starting positions, from which r²SCAN+rVV10 relaxed it, with its middle held. A reconstruction may have been missed, and no other thickness was tried."], "structure": {"cell": {"a": 5.082}, "sites": [["La", "3c", 0, 0.5, 0.5], ["Al", "1a", 0, 0, 0], ["N", "1b", 0.5, 0.5, 0.5]], "relaxed_in": "r²SCAN+rVV10", "starting_structure": "a calculated one from the Materials Project", "slab": {"atoms": 15, "thickness_A": 15.2, "surface_cell": {"a": 5.08, "b": 5.08, "gamma": 90.0}}}, "values": {"mean_surface_energy_J_per_m2": 1.02, "work_function_eV": [2.75, 2.79], "mean_tensile_surface_stress_averaged_over_directions_N_per_m": 1.1, "outer_atoms_move_out_from_slab_middle_A": [{"La": -0.05, "Al": -0.46}, {"La": 0.04, "N": -0.09}]}, "ground_state": {"method": "r²SCAN+rVV10", "program": "dft", "energy_above_hull_meV_per_atom": 0, "magnetic_order": "none"}, "run_times": {"this_property": ["The learned potential PET-OMat, first guess at the structure, which DFT may not use (5 atoms): 10 s on 4 vCPUs (AMD EPYC).", "The learned potential PET-OMat, screening and relaxations of candidate slabs, 3 runs (at most 112 atoms): from 32 s (1 face) to 2.8 min (7 faces) on 16 vCPUs (AMD EPYC), summing to 4.3 min.", "r²SCAN+rVV10 relaxation in a fixed cell, 4 runs (cell with vacuum): from 20 s (15 atoms, 64 k-points, 4 steps) to 1.9 min (50 atoms, 18 k-points, 6 steps) on 16 vCPUs (AMD EPYC), summing to 4.0 min.", "r²SCAN+rVV10 single point, 5 runs: from 15 s (15 atoms, 121 k-points, cell with vacuum) to 82 s (50 atoms, 40 k-points, cell with vacuum) on 16 vCPUs (AMD EPYC), summing to 4.1 min.", "r²SCAN+rVV10 single point, 3 runs (5 atoms): from 22 s (1,573 k-points) to 48 s (1,472 k-points) on 4 vCPUs (AMD EPYC), summing to 1.8 min.", "Together these used 3.4 vCPU-hours.", "These runs were for 4 cuts of its faces together."]}}